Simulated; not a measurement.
{"series": "Single impacts of O on a free monolayer of h-BN, along the normal, aimed at a point 0.1 Å from the highest B atom", "what_changes": "the impact's energy", "about": "These values are gathered from the members' own records, and the series may have further members that aren't given here. A pair of members is compared in the methods that have both. The methods disagree on it if two put it in opposite orders, each by more than any stated margin, and it's otherwise too close to tell if one is within that margin. Signs are counted likewise. A percentage is null where the mean size is within the margin. Agreement between methods doesn't show that they're right.", "quantities": [{"quantity": "the share of its energy that the projectile takes away, in %", "methods_and_checks": ["Each value is from one trajectory of a neutral atom into a slab at rest, by Born–Oppenheimer dynamics in VASP in the functional that is named. It hasn't been checked against measurements. The periodic cells are small, which can change what leaves and the damage. Such cells were tested against much larger ones with Ar, on a learned potential. Where either cell lost an atom off its top, both lost as many in about 70%. The counts of broken bonds differed by 28% of their mean. Bonds are judged by distance."], "members": [{"member": "5 eV", "note": "In r²SCAN: The O is reflected, and keeps 0.68 eV (13.6% of its energy). Nothing else leaves within 144 fs. No bond is left broken or new. Its own record lists a doubt.", "r²SCAN": 13.6}, {"member": "25 eV", "note": "In r²SCAN: The O stays, and once relaxed lies 1.7 Å above the host's top, bonded to 1 B and 1 N (1.46 to 1.50 Å). Nothing leaves within 406 fs. Once relaxed, atoms of the slab that have moved by over 1 Å: 2 B (the deepest began level with the host's top), of which 2 took a like atom's place. The furthest move is 2.61 Å. Bonds between its remaining atoms that are broken: 4 B–N. New ones: 4 B–N (1.42 to 1.47 Å).", "r²SCAN": 0.0}]}, {"quantity": "the projectile's greatest depth beneath the host's highest atom, in Å", "methods_and_checks": ["Each value is from one trajectory of a neutral atom into a slab at rest, by Born–Oppenheimer dynamics in VASP in the functional that is named. It hasn't been checked against measurements."], "members": [{"member": "5 eV", "note": "Its own record lists a doubt.", "r²SCAN": -1.16}, {"member": "25 eV", "r²SCAN": -0.3}]}, {"quantity": "the greatest kinetic energy of any of the slab's atoms, in eV", "methods_and_checks": ["Each value is from one trajectory of a neutral atom into a slab at rest, by Born–Oppenheimer dynamics in VASP in the functional that is named. It hasn't been checked against measurements."], "members": [{"member": "5 eV", "note": "Its own record lists a doubt.", "r²SCAN": 2.07}, {"member": "25 eV", "r²SCAN": 15.92}]}, {"quantity": "the potential energy at the step with the greatest force on the projectile, in eV", "methods_and_checks": ["Single points in VASP on structures from one r²SCAN trajectory for each member, counted from the slab at rest and the projectile far away. All the methods share those structures, and what an impact leaves is partly chance, so their agreement doesn't make a jump between members a trend. No such energy has been checked against a measurement."], "members": [{"member": "5 eV", "note": "Its own record lists a doubt.", "r²SCAN": 3.1, "r²SCAN+rVV10": 3.03, "PBEsol": 2.44, "RPBE": 3.43}, {"member": "25 eV", "r²SCAN": 14.19, "r²SCAN+rVV10": 14.11, "PBEsol": 13.26, "RPBE": 14.54}], "agreement": {"margin": 0.2, "all methods": {"on_each_member's_sign": {"agree": 2, "disagree": 0}, "on_each_pair's_order": {"agree": 1, "disagree": 0}}, "r²SCAN+rVV10 against r²SCAN": {"on_each_member's_sign": {"agree": 2, "disagree": 0}, "on_each_pair's_order": {"agree": 1, "disagree": 0}, "mean_difference": -0.075, "mean_absolute_difference_as_percent_of_the_mean_size": 0.9, "mean_absolute_difference_in_changes_between_members_as_percent_of_their_mean_size": 0.1}, "PBEsol against r²SCAN": {"on_each_member's_sign": {"agree": 2, "disagree": 0}, "on_each_pair's_order": {"agree": 1, "disagree": 0}, "mean_difference": -0.795, "mean_absolute_difference_as_percent_of_the_mean_size": 9.2, "mean_absolute_difference_in_changes_between_members_as_percent_of_their_mean_size": 2.4}, "RPBE against r²SCAN": {"on_each_member's_sign": {"agree": 2, "disagree": 0}, "on_each_pair's_order": {"agree": 1, "disagree": 0}, "mean_difference": 0.34, "mean_absolute_difference_as_percent_of_the_mean_size": 3.9, "mean_absolute_difference_in_changes_between_members_as_percent_of_their_mean_size": 0.2}}}]}